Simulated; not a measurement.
{"material": "amorphous SiO₂/largely crystalline HfO₂ with an oxide layer of 75% Ce and 25% Al", "family": "dipole layers between amorphous silica and largely crystalline hafnia", "design": {"dopant": "Al", "codopant": "Ce", "share": 75}, "added_cations_1e14_per_cm2": {"Al": 1.81, "Ce": 5.44}, "method": "Learned potentials made this structure. NEP89 quenched the two films, and PET-MAD relaxed them, and then, with every mass set to 25 u, melted the middle of the stack at 5000 K, held it at 3200 K for 4.5 ps, cooled it to 1400 K in 9 ps and then to 100 K, and relaxed it. r²SCAN at 500 eV (PAW, Γ point, dipole correction) then relaxed it for up to 12 steps, towards 0.12 eV/Å. Atoms tagged 0 stayed where the potentials put them, and those tagged 2 moved as one body. The undoped stacks' and crystalline oxides' values were calculated beforehand in the DFT code, with the same PAW files. A threshold shift is the vacuum step of a blank, which is the same stack with a layer of HfO₂, less this stack's.", "check_against_measurements": "This method missed its check: for six elements, differences between mean shifts were 0.32 V off, where 0.25 was allowed and predicting no change gives 0.44. That supports a large change's direction, and not its size. The other quantities are unchecked. Measured with Al alone, in other stacks: +40 mV for each 10¹⁴/cm² (Suarez-Segovia et al., IEEE Electron Device Letters), and +0.12 V for 0.56 nm of its oxide (Zheng et al., IEEE Transactions on Electron Devices, 2022). No measured shift was compared for Ce.", "limits": "There is no silicon channel, gate metal or fixed charge, and the layer was put at the interface by hand. The potentials have no explicit long-range electrostatics. PET-MAD's energies favour large dipoles more than r²SCAN's do, so it probably exaggerates differences between layers. The slab's free faces can set its gap. The melt's height is fixed by an assumed volume for each oxide, which the added thickness mostly repeats.", "note": "This is one small glass. Its step scatters from glass to glass by 0.6 to 1.2 V, depending on the layer, so only the mean of many is a prediction. A state's shares are as the DFT code divides it among the atoms, and another division would give other shares.", "zero_of_the_shifts": "The blank only adds HfO₂ to HfO₂, which should shift nothing, yet its vacuum step lies 0.26 ± 0.05 V from that of the stack with no layer, for an unknown cause. So the zero of these shifts is unsure by about that much, and those from the blank were mostly more negative than the measured ones.", "threshold_shift_of_all_cells_V": {"mean": -0.369, "standard_error": 0.062, "cells": 121, "mean_from_the_stack_with_no_layer": -0.102}, "r2SCAN": {"vacuum_step_hafnia_less_silica_eV": -0.536, "slab_gap_eV": 1.215, "highest_filled_state_shares": {"Si": 0.02, "O": 0.92, "Hf": 0.02, "Ce": 0.05, "Al": 0.0}, "lowest_empty_state_shares": {"Si": 0.0, "O": 0.05, "Hf": 0.0, "Ce": 0.95, "Al": 0.0}, "threshold_shift_V": -1.439, "largest_force_left_eV_per_angstrom": 0.09, "dopants": {"Al": {"effective_coordination_number": 3.94, "oxygen_bond_angstrom": 1.792, "share_of_its_oxygens_on_Si": 0.25, "share_of_its_oxygens_on_Hf": 0.62}, "Ce": {"effective_coordination_number": 4.49, "oxygen_bond_angstrom": 2.169, "share_of_its_oxygens_on_Si": 0.59, "share_of_its_oxygens_on_Hf": 0.45}}, "Si_O_Si_bridges": 39, "oxygens_on_one_Si": 18, "O_O_bonds": 0}, "structure_from_the_learned_potentials": {"cell_angstrom": [10.5, 10.5, 29.0], "elements": "Si Si O O O Si O Si Si O O Si O O Si O O O O O O Si O O Si Si Si Si O O O Si O O O O Si O Si O O O O O Si O O O Si O O Si O Si O O Si O O O Si O Si O O O O O Si O Si O O O O Hf O Hf O Hf O O Hf O Hf Hf O O Hf O O O Hf O Hf O Hf O O O Hf O Hf O Hf Hf O Hf O O O O O O O O O O O O Hf O O O O Hf Hf O O Hf O O O Hf Hf Hf O Hf O O Hf O O O O O O Ce O O O Ce O Ce O Ce Al O Ce O O O Ce Al O O O", "tags": "01101100010001111011011010111101100111011111110010010011101000001100010021211111222212222112121221111122111221211121212122121212122221222111221111111111111111111111111", "positions_angstrom": [[5.265, 9.789, 6.103], [7.549, 5.81, 9.186], [7.864, 4.56, 12.243], [4.364, 3.748, 6.508], [8.815, 5.626, 10.184], [1.964, 2.934, 14.805], [2.082, 4.79, 7.159], [4.171, 7.804, 8.117], [0.012, 1.104, 6.83], [3.226, 10.27, 12.26], [4.382, 6.175, 7.836], [0.307, 8.926, 5.839], [2.952, 1.602, 7.313], [9.385, 7.143, 16.67], [8.961, 9.104, 10.913], [7.357, 3.122, 14.02], [5.191, 0.222, 15.979], [5.263, 8.869, 7.481], [10.408, 3.853, 11.269], [9.71, 8.853, 12.293], [6.665, 4.502, 8.629], [3.648, 8.719, 12.621], [1.817, 2.938, 9.028], [0.81, 10.486, 5.942], [9.247, 9.761, 13.598], [8.231, 9.89, 6.076], [2.615, 6.627, 10.759], [6.28, 7.519, 11.382], [3.334, 5.19, 11.239], [8.985, 0.787, 13.053], [0.596, 0.721, 8.328], [6.612, 4.934, 13.179], [7.886, 9.252, 14.315], [3.448, 6.298, 5.467], [4.139, 8.991, 5.177], [8.824, 0.149, 10.434], [3.699, 0.858, 11.165], [7.676, 1.854, 8.317], [2.056, 1.378, 8.646], [2.544, 7.634, 12.035], [9.453, 8.262, 9.625], [0.03, 9.776, 14.573], [6.414, 6.469, 12.554], [8.098, 1.415, 15.805], [10.356, 5.033, 10.174], [3.595, 2.439, 11.605], [1.498, 8.148, 5.048], [10.365, 4.466, 8.635], [7.583, 2.941, 15.613], [6.758, 9.815, 5.417], [2.825, 8.132, 7.258], [6.744, 2.964, 9.031], [8.307, 6.558, 7.928], [2.994, 7.885, 5.65], [3.494, 7.548, 9.633], [2.767, 0.609, 9.843], [3.613, 3.934, 12.249], [8.932, 0.849, 6.467], [7.372, 8.731, 11.142], [9.318, 9.075, 5.149], [3.603, 5.219, 6.728], [0.397, 2.699, 6.72], [4.455, 2.186, 7.115], [5.073, 0.924, 6.278], [7.005, 2.531, 10.573], [1.105, 6.135, 10.304], [5.297, 2.321, 8.514], [10.45, 8.149, 7.257], [1.056, 3.74, 7.828], [4.965, 8.368, 11.711], [9.045, 8.014, 8.086], [8.076, 9.159, 7.508], [2.133, 5.794, 23.893], [7.467, 7.72, 18.427], [9.128, 5.794, 23.889], [9.362, 8.625, 18.44], [8.965, 9.741, 16.813], [3.874, 5.974, 19.853], [0.372, 4.831, 18.366], [7.368, 0.775, 19.81], [9.121, 2.984, 23.949], [2.127, 0.543, 23.899], [0.379, 1.835, 23.527], [0.383, 0.582, 21.943], [9.136, 3.576, 18.525], [9.135, 9.673, 22.429], [9.133, 0.545, 23.9], [0.378, 3.308, 22.14], [3.88, 7.084, 23.525], [7.394, 5.042, 18.29], [3.748, 7.974, 17.427], [5.63, 8.233, 23.952], [7.453, 6.234, 19.896], [5.626, 0.543, 23.885], [2.202, 8.991, 18.383], [7.388, 0.576, 21.943], [2.131, 4.421, 22.422], [9.02, 4.684, 20.271], [2.124, 10.025, 20.259], [2.42, 7.315, 19.864], [7.072, 10.159, 15.964], [5.766, 9.84, 20.336], [9.126, 4.419, 22.423], [7.366, 5.83, 21.943], [0.57, 6.224, 19.805], [3.76, 0.959, 19.896], [0.547, 2.266, 14.612], [5.623, 4.423, 22.426], [2.133, 2.986, 23.95], [9.283, 7.187, 20.039], [2.13, 8.236, 23.951], [6.055, 8.204, 16.321], [3.689, 2.122, 17.883], [4.002, 10.135, 18.491], [7.385, 8.554, 22.14], [3.256, 1.978, 15.09], [5.626, 5.791, 23.904], [9.034, 9.934, 20.157], [3.868, 0.574, 21.938], [2.067, 2.119, 19.865], [5.631, 9.665, 22.422], [5.623, 2.984, 23.95], [2.154, 4.716, 20.226], [3.881, 8.55, 22.132], [6.885, 10.273, 18.105], [3.875, 1.834, 23.519], [2.018, 3.567, 18.289], [3.877, 3.298, 22.124], [5.622, 4.716, 20.318], [7.38, 7.083, 23.527], [0.383, 8.554, 22.13], [0.385, 5.831, 21.938], [7.373, 3.304, 22.13], [0.346, 0.978, 19.851], [0.383, 7.087, 23.521], [2.132, 9.672, 22.424], [3.884, 5.827, 21.941], [5.563, 8.761, 18.467], [2.587, 3.914, 13.565], [0.394, 10.148, 18.366], [7.376, 1.837, 23.521], [9.135, 8.234, 23.952], [5.549, 1.9, 20.056], [8.627, 3.929, 16.39], [3.805, 4.806, 18.15], [6.052, 3.19, 16.265], [2.086, 3.887, 16.164], [8.789, 2.689, 12.226], [0.632, 7.667, 18.317], [2.21, 10.349, 16.66], [9.178, 2.027, 20.038], [4.345, 4.403, 15.431], [5.472, 7.189, 19.765], [7.714, 6.396, 16.338], [5.198, 0.456, 10.71], [0.081, 0.598, 16.171], [3.666, 0.883, 16.46], [6.539, 5.386, 14.759], [6.895, 0.298, 9.569], [5.075, 4.224, 12.979], [7.477, 2.338, 18.397], [3.894, 8.634, 14.191], [5.664, 3.4, 18.498], [4.357, 7.963, 15.722], [0.285, 2.295, 17.999], [6.418, 6.763, 9.906], [3.971, 6.269, 15.375]]}, "structure_after_r2SCAN": {"cell_angstrom": [10.5, 10.5, 29.0], "elements": "Si Si O O O Si O Si Si O O Si O O Si O O O O O O Si O O Si Si Si Si O O O Si O O O O Si O Si O O O O O Si O O O Si O O Si O Si O O Si O O O Si O Si O O O O O Si O Si O O O O Hf O Hf O Hf O O Hf O Hf Hf O O Hf O O O Hf O Hf O Hf O O O Hf O Hf O Hf Hf O Hf O O O O O O O O O O O O Hf O O O O Hf Hf O O Hf O O O Hf Hf Hf O Hf O O Hf O O O O O O Ce O O O Ce O Ce O Ce Al O Ce O O O Ce Al O O O", "tags": "01101100010001111011011010111101100111011111110010010011101000001100010021211111222212222112121221111122111221211121212122121212122221222111221111111111111111111111111", "positions_angstrom": [[5.265, 9.789, 6.103], [7.575, 5.805, 9.193], [7.642, 4.43, 12.039], [4.364, 3.748, 6.508], [8.853, 5.662, 10.184], [2.349, 2.85, 14.887], [2.082, 4.79, 7.159], [4.171, 7.804, 8.117], [0.012, 1.104, 6.83], [3.325, 10.304, 12.302], [4.382, 6.175, 7.836], [0.307, 8.926, 5.839], [2.952, 1.602, 7.313], [9.825, 6.806, 16.696], [9.061, 9.17, 10.855], [8.214, 2.948, 14.055], [5.636, 0.119, 15.946], [5.263, 8.869, 7.481], [10.5, 3.962, 11.284], [9.921, 8.839, 12.139], [6.665, 4.502, 8.629], [3.758, 8.742, 12.626], [1.814, 2.937, 9.023], [0.81, 10.486, 5.942], [9.671, 9.814, 13.457], [8.231, 9.89, 6.076], [2.647, 6.671, 10.766], [6.364, 7.647, 11.326], [3.33, 5.212, 11.24], [9.581, 0.827, 12.875], [0.596, 0.721, 8.328], [6.638, 5.145, 13.01], [8.251, 9.424, 14.134], [3.448, 6.298, 5.467], [4.139, 8.991, 5.177], [8.898, 0.204, 10.355], [3.743, 0.886, 11.166], [7.68, 1.893, 8.234], [2.056, 1.378, 8.646], [2.632, 7.669, 12.055], [9.481, 8.271, 9.596], [0.448, 9.669, 14.42], [6.596, 6.705, 12.582], [8.607, 1.246, 15.922], [10.405, 5.097, 10.159], [3.693, 2.477, 11.597], [1.498, 8.148, 5.048], [10.365, 4.466, 8.635], [8.177, 2.786, 15.646], [6.758, 9.815, 5.417], [2.825, 8.132, 7.258], [6.744, 2.958, 8.993], [8.307, 6.558, 7.928], [2.994, 7.885, 5.65], [3.525, 7.576, 9.633], [2.761, 0.643, 9.875], [3.677, 3.975, 12.248], [8.932, 0.849, 6.467], [7.456, 8.84, 11.094], [9.318, 9.075, 5.149], [3.603, 5.219, 6.728], [0.397, 2.699, 6.72], [4.455, 2.186, 7.115], [5.073, 0.924, 6.278], [7.007, 2.447, 10.502], [1.14, 6.215, 10.269], [5.297, 2.321, 8.514], [10.45, 8.149, 7.257], [1.056, 3.74, 7.828], [5.021, 8.437, 11.619], [9.045, 8.014, 8.086], [8.076, 9.159, 7.508], [2.602, 5.655, 23.864], [7.894, 7.551, 18.369], [9.597, 5.655, 23.86], [9.788, 8.458, 18.406], [9.402, 9.408, 16.67], [4.357, 5.827, 19.83], [0.848, 4.689, 18.388], [7.842, 0.634, 19.788], [9.59, 2.846, 23.92], [2.596, 0.404, 23.87], [0.848, 1.696, 23.498], [0.852, 0.443, 21.914], [9.632, 3.422, 18.538], [9.604, 9.534, 22.4], [9.602, 0.406, 23.872], [0.847, 3.169, 22.112], [4.349, 6.945, 23.496], [7.826, 4.892, 18.257], [4.22, 7.884, 17.356], [6.099, 8.095, 23.923], [7.897, 6.084, 19.863], [6.095, 0.404, 23.856], [2.656, 8.863, 18.339], [7.857, 0.438, 21.914], [2.6, 4.282, 22.393], [9.45, 4.536, 20.249], [2.569, 9.886, 20.21], [2.91, 7.184, 19.795], [7.514, 10.008, 15.92], [6.231, 9.702, 20.296], [9.594, 4.28, 22.394], [7.835, 5.691, 21.914], [1.052, 6.111, 19.777], [4.238, 0.816, 19.881], [0.98, 2.092, 14.792], [6.092, 4.285, 22.397], [2.602, 2.847, 23.921], [9.738, 7.028, 19.984], [2.599, 8.097, 23.922], [6.517, 8.075, 16.199], [4.161, 2.003, 17.843], [4.464, 10.002, 18.473], [7.854, 8.415, 22.111], [3.716, 1.95, 15.07], [6.094, 5.653, 23.875], [9.498, 9.781, 20.126], [4.337, 0.436, 21.909], [2.555, 1.977, 19.875], [6.1, 9.526, 22.393], [6.092, 2.845, 23.921], [2.643, 4.586, 20.201], [4.35, 8.411, 22.103], [7.391, 10.113, 18.078], [4.344, 1.696, 23.49], [2.491, 3.424, 18.321], [4.346, 3.159, 22.095], [6.096, 4.584, 20.285], [7.848, 6.944, 23.498], [0.852, 8.415, 22.101], [0.854, 5.692, 21.909], [7.842, 3.165, 22.102], [0.821, 0.82, 19.813], [0.852, 6.949, 23.492], [2.601, 9.533, 22.395], [4.353, 5.688, 21.912], [6.026, 8.631, 18.441], [2.774, 3.874, 13.625], [0.807, 9.993, 18.308], [7.845, 1.698, 23.492], [9.604, 8.095, 23.924], [6.017, 1.761, 20.027], [9.176, 3.79, 16.442], [4.314, 4.664, 18.117], [6.614, 3.117, 16.185], [2.529, 3.801, 16.222], [8.902, 2.664, 12.09], [1.088, 7.538, 18.28], [2.67, 10.25, 16.626], [9.658, 1.872, 20.039], [4.772, 4.266, 15.422], [5.925, 7.065, 19.732], [8.144, 6.169, 16.314], [5.216, 0.464, 10.65], [0.502, 0.38, 16.14], [4.115, 0.789, 16.426], [6.873, 5.213, 14.606], [6.938, 0.317, 9.53], [5.141, 4.372, 12.926], [7.962, 2.192, 18.392], [4.146, 8.564, 14.163], [6.148, 3.252, 18.466], [4.788, 7.881, 15.649], [0.783, 2.145, 18.023], [6.467, 6.795, 9.914], [4.464, 6.16, 15.359]]}, "run_times": ["melt and quench of 2 cells with the learned potential PET-MAD, 64 runs (167 atoms): 2,063 to 5,557 s each on 4 vCPUs (AMD EPYC, Intel Xeon).", "r²SCAN relaxation, 128 runs (167 atoms): 404 to 10,695 s each on 16 vCPUs (AMD EPYC, Intel Xeon).", "HSE06 single point, 3 runs (167 atoms): 471 to 1,102 s each on 16 vCPUs (AMD EPYC, Intel Xeon)."]}